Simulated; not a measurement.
{"property": "core-level binding energies and their shifts (XPS)", "surface": "hydroxylated α-Al₂O₃(0001), with 15.3 bridging OH per nm²", "species": "What this step leaves on the surface.", "step": "Inhibitor's displacement, on hydroxylated α-Al₂O₃(0001), with 15.3 bridging OH per nm²: first SiMe₃(NMe₂) binds at O–H and loses NMe₂ as HNMe₂; and in this step Al₂Me₆ displaces the grafted silyl group, which leaves with Me", "equation": "O–SiMe₃* + Al₂Me₆ → O–Al₂Me₅* + SiMe₄", "notation": "A star marks what is bound to the surface. The atoms before a grafted atom count the surface's hydrogens that its ligands have taken, and it may be bonded to more. Me is methyl and NMe₂ is dimethylamido.", "molecules": ["SiMe₃(NMe₂), (dimethylamino)trimethylsilane (DMATMS)", "Al₂Me₆, trimethylaluminium dimer"], "structure_from": "r²SCAN+rVV10 in our DFT code relaxed it, after a search with a learned potential. Nothing here shows that the step occurs, and the product may have lower forms.", "series": ["Core levels after a step on several surfaces: first SiMe₃(NMe₂) binds at X–H and loses NMe₂ as HNMe₂; and in this step Al₂Me₆ displaces the grafted silyl group, which leaves with Me, changing the surface", "Core levels after a step on hydroxylated α-Al₂O₃(0001), with 15.3 bridging OH per nm²: first SiMe₃(NMe₂) binds at O–H and loses NMe₂ as HNMe₂; and in this step a precursor of Al displaces the grafted silyl group, which leaves with Me, changing the rest of the precursor"], "slab": "The slab was cut from the bulk crystal, with 4 Al–O₃–Al layers, of which the lowest is held. Each outer Al was replaced by three H. Its back is bare and relaxed. Here its cell has 51 Al, 84 O, 35 H and 5 C in all, on 1.37 nm², which makes 0.73 of the added species per nm².", "definition": "A binding energy is the energy that takes one electron out of that atom's core shell, with the other electrons relaxed and the nuclei held, as in the main line of an X-ray photoelectron spectrum (XPS). It counts from the clean face's vacuum level, with the substrate's own lines held where they are on the clean face, as spectra are aligned in practice. A measured spectrum counts from the sample's Fermi level, and so lies several eV lower, so it's the distances between the lines here, the substrate's included, that compare with one. A shift is this line less the other, so that a positive one is a higher binding energy. Its initial-state part is the change in the depth of the shell's Kohn–Sham level without a hole, and its final-state part is the rest, which is negative where the hole is better screened. Satellites, multiplets and vibrations are left out.", "method": "Plane-wave PAW DFT in VASP 6.6.1, in r²SCAN, HSE06 and PBEsol, all on that one structure, with a cutoff of 450 eV, real-space projectors, Gaussian smearing of 0.05 eV, the Γ point, and the Coulomb kernel cut off across the vacuum. The PAW files are Al_GW, O, H and C. Each energy is the difference of two self-consistent total energies, with and without the hole (ΔSCF). The hole is spherical and has no spin, and the rest of the core is frozen. The runs have no spin. The electron leaves the slab. Our own classical correction turns the thin slab, with a hole in every cell, into a thick solid with one hole. It treats the hole as a charge in a layered dielectric (after Komsa and Pasquarello, Phys. Rev. Lett. 110, 095505, 2013), whose permittivity is the slab's own answer to a field in r²SCAN. With a hole the bands' fillings are held, with few or no empty bands, so VASP's warnings of too few bands and of their order are expected. The energy is minimised until a step gains under 3 meV, or for at most 16 steps (twice, if those still gain over 30), in PBEsol from the ground state's orbitals, and then in each other functional from the last one's. That aims at the state which grows out of the ground state, though where the hole pulls an empty level down, electrons can drift into it. Charges are Bader's, from critic2, and count the hole's own. They're only a rough guide to a shift, since a hole makes its atom's basin swell, and the border between two atoms of one element moves easily. So a species' gain of Bader electrons overstates what the hole draws from the slab, most of all where its atom is bonded to the surface. A bond here is a distance within about 0.4 Å of the sum of two covalent radii. For H that is 0.3 Å, so a line's fragment may be named without an H that bridges to the surface.", "scale": "The calculation gives only differences, so each functional is made to match one measured line of each element, which no shift depends on: Al 2p3/2 at 72.7 eV from the Fermi level in aluminium (as given by Preobrajenski et al., 2021), with HSE06 made to match r²SCAN on AlCl3 gas instead; C 1s at 290.84 eV in CH4 gas (as given by Wang and Chong, 2025); O 1s at 539.9 eV in H2O gas (as given by Ozaki et al., 2016). ", "known_errors": "Our lab check was on OH, water and small molecules on oxides, half of them on TiO₂. r²SCAN missed 14 measured shifts between two lines of one element in one sample by 0.30 eV on average, or 11% of their mean size (HSE06 by 0.31 eV and PBEsol by 0.29 eV), and by 1.1 at most, and had the right sign in 14 of the 14 of 0.2 eV or more. It missed 4 distances between lines of unlike elements by 0.34 eV on average, or 0.16% (HSE06 by 0.26 eV and PBEsol by 0.53 eV), and by 0.5 at most. That met our own marks. It had no case like this one, with such a species on this sort of substrate, so these values' errors may be larger. The scale of Al is set in a metallic crystal, and carries over to other materials less well. On such scales r²SCAN's binding energies of gases were off from measurements by -0.1 to +0.1 eV for Sn, -1.2 to -0.3 eV for Ti, -1.1 to -0.3 eV for Cr, +0.3 to +0.4 eV for Fe and +0.2 to +0.9 eV for Co (at most 0.3%), and no other element was tested. A distance between such a line and another element's has that error too, and shifts between like compounds should be surer. On the molecules by which we chose the PAW files, r²SCAN's shifts differed on average from those of all-electron PySCF, whose whole core relaxes, by 0.15 eV for Al (6%; 6 molecules; 0.09 eV in the final-state part alone), 0.05 eV for C (1%; 10 molecules; 0.03 eV in the final-state part alone) and 0.03 eV for O (2%; 8 molecules; 0.05 eV in the final-state part alone). In tests on a few insulators and semiconductors, a line moved by 0.03 eV on average and 0.16 at most with the holes twice as far apart, at the same coverage (21 holes, in PBEsol); by 0.03 eV on average and 0.10 at most with a thicker slab (9 holes, in PBEsol); by 0.01 eV on average and 0.08 at most with a finer k-mesh (15 holes, in PBEsol); by 0.03 eV on average and 0.13 at most with a cutoff of 600 eV and exact projectors (9 holes, in r²SCAN). Between our thin slabs of one compound, the distance of the substrate's own lines from each other varies by up to about 0.4 eV (0.7 in SrTiO₃). No shift of a surface species from a free molecule was checked against measurements, and such a one also has the error of the face's vacuum level. The lines are for this coverage, and include the field of the species in the other cells. In three PBEsol tests outside metals, a quarter of the coverage moved a line by 0.14 to 0.37 eV, or 14 to 27% of the species' change to the vacuum level. A line also depends on its structure: bonds 0.02 Å shorter moved one molecule's Hf 4f by 0.22 eV.", "doubts_on_the_structure": ["Each line's atom is described by its bonds in the structure that was used."], "substrate": {"about": "Its own lines are of a hole on one atom near the clean slab's middle, which is only 4 Å under its outermost atoms, moved by their initial-state shifts to the mean of that element's atoms there.", "binding_energy_eV": {"Al 2p3/2": {"r²SCAN": 77.52, "HSE06": 77.42, "PBEsol": 77.28}, "O 1s": {"r²SCAN": 534.24, "HSE06": 534.16, "PBEsol": 534.34}}, "standard_deviation_of_those_atoms'_levels_in_r²SCAN_eV": {"Al": 0.13, "O": 0.04}, "electronic_permittivity_in_the_slab's_middle_in_r²SCAN": 3.1, "change_of_the_vacuum_level_from_the_clean_face's_in_r²SCAN_eV": 0.87}, "lines": [{"line": "Al 2p3/2", "atom": "Al1", "which_is": "Al in C2H6Al, bonded to 2 C, and to 2 O of the surface", "atoms_like_it_with_itself": 1, "bond_lengths_ang": {"C": [1.99, 2.02], "surface O": [1.77, 1.87]}, "height_over_the_clean_face's_outermost_heavy_atom_ang": 1.4, "binding_energy_eV": {"r²SCAN": 77.4, "HSE06": 77.31, "PBEsol": 77.27}, "shifts": [{"from": "the substrate's own line", "eV": {"r²SCAN": -0.12, "HSE06": -0.1, "PBEsol": -0.02}, "initial-state_part_in_r²SCAN_eV": -0.19, "final-state_part_in_r²SCAN_eV": 0.07}, {"from": "free Al2Me6's Al bonded to 4 C", "eV": {"r²SCAN": -1.57, "HSE06": -1.6, "PBEsol": -1.59}, "initial-state_part_in_r²SCAN_eV": -0.87, "final-state_part_in_r²SCAN_eV": -0.7}], "in_r²SCAN": {"bader_charge_without_and_with_the_hole_e": [2.38, 2.58], "species'_gain_of_bader_electrons_with_the_hole": 0.27, "correction_for_the_hole's_images_already_included_eV": 2.47}}, {"line": "C 1s", "atom": "C2", "which_is": "C in C2H6Al, bonded to 3 H and Al", "atoms_like_it_with_itself": 1, "bond_lengths_ang": {"H": [1.1, 1.1, 1.1], "Al": [1.99]}, "height_over_the_clean_face's_outermost_heavy_atom_ang": 2.7, "binding_energy_eV": {"r²SCAN": 287.7, "HSE06": 287.71, "PBEsol": 287.79}, "shifts": [{"from": "free Al2Me6's C bonded to 3 H and Al", "eV": {"r²SCAN": -1.52, "HSE06": -1.54, "PBEsol": -1.51}, "initial-state_part_in_r²SCAN_eV": -0.73, "final-state_part_in_r²SCAN_eV": -0.79}], "in_r²SCAN": {"bader_charge_without_and_with_the_hole_e": [-0.7, -1.35], "species'_gain_of_bader_electrons_with_the_hole": 0.1, "correction_for_the_hole's_images_already_included_eV": 2.58}}, {"line": "C 1s", "atom": "C3", "which_is": "C in C2H6Al, bonded to 3 H and Al", "atoms_like_it_with_itself": 1, "bond_lengths_ang": {"H": [1.09, 1.1, 1.1], "Al": [2.02]}, "height_over_the_clean_face's_outermost_heavy_atom_ang": 2.6, "binding_energy_eV": {"r²SCAN": 288.06, "HSE06": 288.07, "PBEsol": 288.1}, "shifts": [{"from": "free Al2Me6's C bonded to 3 H and Al", "eV": {"r²SCAN": -1.16, "HSE06": -1.18, "PBEsol": -1.2}, "initial-state_part_in_r²SCAN_eV": -0.08, "final-state_part_in_r²SCAN_eV": -1.08}], "in_r²SCAN": {"bader_charge_without_and_with_the_hole_e": [-0.7, -1.4], "species'_gain_of_bader_electrons_with_the_hole": 0.1, "correction_for_the_hole's_images_already_included_eV": 2.61}}, {"line": "Al 2p3/2", "atom": "Al4", "which_is": "Al in C3H9Al (which has no bond to the surface), bonded to 3 C", "atoms_like_it_with_itself": 1, "bond_lengths_ang": {"C": [1.96, 1.97, 1.98]}, "height_over_the_clean_face's_outermost_heavy_atom_ang": 3.9, "binding_energy_eV": {"r²SCAN": 77.24, "HSE06": 77.21, "PBEsol": 77.17}, "shifts": [{"from": "the substrate's own line", "eV": {"r²SCAN": -0.28, "HSE06": -0.21, "PBEsol": -0.11}, "initial-state_part_in_r²SCAN_eV": -0.38, "final-state_part_in_r²SCAN_eV": 0.1}, {"from": "free Al2Me6's Al bonded to 4 C", "eV": {"r²SCAN": -1.72, "HSE06": -1.7, "PBEsol": -1.68}, "initial-state_part_in_r²SCAN_eV": -1.07, "final-state_part_in_r²SCAN_eV": -0.65}], "in_r²SCAN": {"bader_charge_without_and_with_the_hole_e": [2.27, 2.24], "species'_gain_of_bader_electrons_with_the_hole": 0.08, "correction_for_the_hole's_images_already_included_eV": 2.73}}, {"line": "C 1s", "atom": "C5", "which_is": "C in C3H9Al (which has no bond to the surface), bonded to 3 H and Al", "atoms_like_it_with_itself": 3, "bond_lengths_ang": {"H": [1.09, 1.09, 1.1], "Al": [1.97]}, "height_over_the_clean_face's_outermost_heavy_atom_ang": 3.1, "binding_energy_eV": {"r²SCAN": 287.55, "HSE06": 287.58, "PBEsol": 287.63}, "shifts": [{"from": "free Al2Me6's C bonded to 3 H and Al", "eV": {"r²SCAN": -1.67, "HSE06": -1.67, "PBEsol": -1.67}, "initial-state_part_in_r²SCAN_eV": -0.79, "final-state_part_in_r²SCAN_eV": -0.88}], "in_r²SCAN": {"bader_charge_without_and_with_the_hole_e": [-0.72, -1.38], "species'_gain_of_bader_electrons_with_the_hole": 0.07, "range_of_the_like_atoms'_initial-state_shifts_from_this_one_eV": [-0.16, 0.18], "correction_for_the_hole's_images_already_included_eV": 2.66}}, {"line": "O 1s", "atom": "O6", "which_is": "surface O bonded to H and 2 Al, and to Al of the species", "atoms_like_it_with_itself": 1, "bond_lengths_ang": {"H": [0.99], "Al": [1.88, 2.27], "species Al": [1.87]}, "hydrogen_bonds": ["donated to O, 1.81 Å from the H"], "height_over_the_clean_face's_outermost_heavy_atom_ang": 0.2, "binding_energy_eV": {"r²SCAN": 536.2, "HSE06": 536.11, "PBEsol": 536.14}, "shifts": [{"from": "the substrate's own line", "eV": {"r²SCAN": 1.96, "HSE06": 1.96, "PBEsol": 1.8}, "initial-state_part_in_r²SCAN_eV": 1.48, "final-state_part_in_r²SCAN_eV": 0.48}], "in_r²SCAN": {"bader_charge_without_and_with_the_hole_e": [-1.56, -0.95], "correction_for_the_hole's_images_already_included_eV": 2.33}}, {"line": "O 1s", "atom": "O7", "which_is": "surface O bonded to 2 Al, and to Al of the species", "atoms_like_it_with_itself": 1, "bond_lengths_ang": {"Al": [1.8, 1.91], "species Al": [1.77]}, "hydrogen_bonds": ["accepted from O, 2.29 Å from the H"], "height_over_the_clean_face's_outermost_heavy_atom_ang": 0.1, "binding_energy_eV": {"r²SCAN": 534.11, "HSE06": 534.03, "PBEsol": 534.2}, "shifts": [{"from": "the substrate's own line", "eV": {"r²SCAN": -0.13, "HSE06": -0.13, "PBEsol": -0.14}, "initial-state_part_in_r²SCAN_eV": -0.39, "final-state_part_in_r²SCAN_eV": 0.26}], "in_r²SCAN": {"bader_charge_without_and_with_the_hole_e": [-1.65, -0.94], "correction_for_the_hole's_images_already_included_eV": 2.32}}], "agreement_of_the_functionals": {"shifts_whose_sign_they_agree_on": 8, "shifts_whose_sign_they_disagree_on": 0, "other_shifts_within_0.1_eV_of_zero_in_one_or_more": 1, "their_mean_span": "0.07 eV, or 6% of the shifts' mean size"}, "clean_face's_top_atoms'_binding_energies_in_r²SCAN_eV": ["O bonded to H and 2 Al, 0.0 Å deep: 535.89", "Al bonded to 6 O, 0.9 Å deep: 77.47", "Al bonded to 6 O, 1.2 Å deep: 77.80", "O bonded to 4 Al, 2.2 Å deep: 534.48"], "structure": {"about": "In Å, with z along the outward normal. The atoms with lines are numbered, and the rest of the species and the slab's nearest atoms follow.", "cell_ang": [[12.576, 0.0, 0.0], [-6.288, 10.891, 0.0], [0.0, 0.0, 24.0]], "atoms": ["Al1 0.00 0.00 0.00", "C2 -1.27 -0.89 1.25", "C3 1.47 0.68 1.20", "Al4 3.54 -0.29 2.45", "C5 5.05 0.76 1.72", "O6 0.88 -1.10 -1.24", "O7 -0.76 0.84 -1.36", "H -2.35 -0.80 1.06", "H -1.12 -0.42 2.23", "H -1.06 -1.96 1.40", "C 2.96 0.05 4.29", "H 3.74 -0.24 5.00", "H 2.75 1.11 4.47", "H 2.06 -0.51 4.57", "C 3.29 -2.11 1.70", "H 3.35 -2.86 2.50", "H 4.04 -2.39 0.96", "H 2.29 -2.23 1.26", "H 4.84 1.19 0.74", "H 5.32 1.59 2.38", "H 5.94 0.12 1.64", "H 1.47 1.74 1.48", "H 2.41 0.45 0.69", "H 1.33 0.11 2.13", "H 1.75 -0.64 -1.36", "Al 0.20 2.05 -2.29", "H -1.79 -1.30 -0.60", "Al 1.12 -2.62 -2.32", "Al -0.72 -0.49 -2.72", "H 2.86 -2.94 -0.58", "H 1.94 1.94 -0.62", "H 3.93 -0.90 -0.60", "H 6.36 0.29 -0.56", "H -3.04 1.10 -1.39", "O 4.30 2.06 -1.45", "O 0.51 0.61 -3.58", "O 1.79 1.64 -1.52", "O -1.82 -1.52 -1.54", "H 5.07 2.66 -1.42", "O 3.56 -0.61 -1.44", "O 5.20 -2.62 -1.43", "O 2.67 -3.09 -1.50", "O 2.23 -1.64 -3.55", "O -0.25 -2.10 -3.55", "O -0.01 -3.72 -1.42", "O -0.19 3.59 -1.42", "O -1.16 2.52 -3.57", "O -2.27 -0.07 -3.61"]}, "run_times": ["the ground state of a slab in VASP, in PBEsol and then r²SCAN and then HSE06, with its answer to a field (175 atoms): 1,477 s on 16 vCPUs (Intel Xeon).", "a core hole of a slab in VASP, in PBEsol and then r²SCAN and then HSE06, 7 runs (175 atoms): 761 to 1,395 s each on 16 vCPUs (AMD EPYC, Intel Xeon)."]}